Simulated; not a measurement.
{"formula": "Ba4Rh3NbO12", "space_group": "R-3m", "property": "dilute substitutional solute", "of": {"solute": "Sc"}, "method": {"name": "r²SCAN supercell, relaxed in a fixed cell and corrected for its strain", "program": "dft", "known_error": "In pure non-magnetic metals, plain r²SCAN missed 22 measured heats of solution by 0.13 eV on average and up to 0.5, 32 changes of volume by 0.6 Å³ and up to 3.8, with transition metals' the worst, and 18 bindings with a vacancy by 0.07 eV and up to 0.2, and all three heats at saturation were 0.3 to 0.7 eV too high; no compound was checked."}, "notes": ["An element's sites are numbered in the order in which the structure lists them."], "values": {"replaces": "Nb", "heat_of_solution_from_its_element_eV": -8.51, "chemical_potential_of_the_replaced_atom_for_that_heat_from_its_element_eV": -9.63, "heat_of_solution_at_saturation_eV": -0.15, "change_of_volume_Å3_per_solute_atom": 2.2}, "structure": {"cell": {"a": 5.776, "c": 28.353}, "sites": [["Ba", "6c", 0, 0, 0.2137], ["Ba", "6c", 0, 0, 0.3709], ["Rh", "3a", 0, 0, 0], ["Rh", "6c", 0, 0, 0.087], ["Nb", "3b", 0, 0, 0.5], ["O", "18h", 0.1584, 0.8416, 0.9565], ["O", "18h", 0.1636, 0.8364, 0.5398]], "relaxed_in": "r²SCAN", "starting_structure": "a guess, made by putting other elements into another crystal's structure, and relaxing or resizing it with learned potentials"}, "ground_state": {"method": "r²SCAN", "program": "dft", "energy_above_hull_meV_per_atom": 0, "magnetic_order": "none"}, "notes_on_the_results": {"notes": ["One atom of Sc took the place of one of Nb or Rh or Ba or O in a supercell of 60 atoms that repeats every 10.0 Å, and the atoms were relaxed in the fixed cell. Each of seven unlike sites was calculated.", "Its heat of solution on Nb is −8.51 eV, counted from hcp Sc (space group P6_3/mmc, ferromagnetic in r²SCAN, unlike the real metal; the moments lower that metal by about 40 meV per Sc atom), so dissolving it gives off heat. That is for the growth of the host that favours the solute most, with a chemical potential, counted from the element at 0 K, of −9.63 eV for Nb, in equilibrium with O₂ gas at 1000 K and 1 bar and solid Ba₄Rh₃O₁₀ (structure by analogy). The heat would be −8.38 eV on Rh2, −7.40 eV on Rh1, −4.99 eV on Ba1, −4.69 eV on Ba2, −0.67 eV on O1 and 0.21 eV on O2, in the growth that favours each. So those differences needn't be site preferences. The Sc prefers the site of Nb to that of Rh2 by 0.20 eV where the host is grown poorest in Nb, the site of Nb to that of Rh2 by 0.02 eV where it is poorest in Rh, and the site of Nb to that of Rh2 by 0.01 eV where it is poorest in Ba or O. At saturation the heat on Nb is −0.15 eV, with chemical potentials, counted from the elements at 0 K, of −8.00 eV for Sc and −9.28 eV for Nb, in equilibrium with O₂ gas at 1000 K and 1 bar, solid Ba₉Rh₈O₂₄ from the Materials Project, solid Ba₃Rh₁₄O₂₈ from the Materials Project and solid Ba₂ScRhO₆ from Alexandria. That heat depends on how stable solid Ba₂ScRhO₆ really is, for which only a predicted structure was used. With little or no cost even then, it may dissolve far beyond the dilute limit, or form a compound that isn't listed.", "With the Sc on Nb, relaxing moves the nearest atoms: 6 O by 0.09 Å outwards. The Sc stays on the site, and as nearest neighbours has 6 O at 2.08 Å. By the cell's stress and the host's bulk modulus, each atom of Sc would swell the crystal by 2.2 Å³, or 16% of a mean atom's volume. The Sc has next to no moment.", "On Rh2 the Sc would change the volume by +7.4 Å³, and has 6 O at 2.03 to 2.14 Å. On Rh1 it would change the volume by +5.5 Å³, and has 6 O at 2.08 Å. On Ba1 it would change the volume by +2.4 Å³, ends 0.93 Å off the site, and has 3 O at 1.98 Å. On Ba2 it would change the volume by +2.8 Å³, ends 1.02 Å off the site, and has 5 O at 2.04 to 2.26 Å. On O1 it would change the volume by +15.8 Å³, ends 0.96 Å off the site, and has 4 O at 2.08 to 2.27 Å.", "With the Sc on O2, a check fails. It changes the moments of atoms over 5.0 Å away by up to 0.4 μB, so the supercell has left the crystal's magnetic state. That bears only on a much dearer site's figure.", "No site between the atoms was calculated. Each cell was relaxed again after the Sc had been pushed 0.3 Å off its place, so that no symmetry could hold it. That gained no more than 0.02 eV. A lower form may still have been missed. Zero-point motion and the entropy of vibrations are left out.", "The remaining notes are on the crystal's structure and ground state.", "The ground state's Fermi level lies about 0.3 eV below a gap of about 1.6 eV, with 2 holes between them for every 20 atoms."]}, "run_times": {"this_property": ["Choice of a supercell: 5 s on 16 vCPUs (Intel Xeon).", "r²SCAN single point, 17 runs: from 28 s (20 atoms, 576 k-points) to 18 min (60 atoms, 192 k-points, spin-polarised) on 16 vCPUs (Intel Xeon), summing to 83 min.", "r²SCAN relaxation in a fixed cell, 27 runs (60 atoms, 3×3×3 k-mesh): from 30 s (7 steps) to 6.6 min (18 steps) on 16 vCPUs (Intel Xeon), summing to 70 min.", "Together these used 41 vCPU-hours.", "Its runs, timed or not, include those on the perfect crystal, but not any shared ones behind its elements' energies and its competing phases."]}}